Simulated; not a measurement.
{"material": "amorphous SiO₂/largely crystalline HfO₂ with an oxide layer of 50% Nb and 50% Zr, at 10.9×10¹⁴ cations/cm²", "family": "thinner and thicker dipole layers between amorphous silica and largely crystalline hafnia", "design": {"dopant": "Zr", "codopant": "Nb", "share": 50, "cations": 12}, "added_cations_1e14_per_cm2": {"Nb": 5.44, "Zr": 5.44}, "method": "Learned potentials made this structure. NEP89 quenched the two films, and PET-MAD relaxed them, and then, with every mass set to 25 u, melted the middle of the stack at 5000 K, held it at 3200 K for 4.5 ps, cooled it to 1400 K in 9 ps and then to 100 K, and relaxed it. r²SCAN at 500 eV (PAW, Γ point, dipole correction) then relaxed it for up to 12 steps, towards 0.12 eV/Å. Atoms tagged 0 stayed where the potentials put them, and those tagged 2 moved as one body. The undoped stacks' and crystalline oxides' values were calculated beforehand in the DFT code, with the same PAW files. A threshold shift is the vacuum step of a blank, which is the same stack with a layer of HfO₂, less this stack's. The blank's layer has as many cations as this one. What HSE06 adds to the blank is taken from a blank with eight. No cell was tested for whether bonds still join the silica to the hafnia.", "check_against_measurements": "At this dose the method failed its check. With La, Al and Y, mean shifts from the blank were 0.37 V off, where predicting no shift gives 0.29, though the three came out in the measured order. From the stack with no layer, which wasn't the check's zero, they were 0.20 V off. The measured values were interpolated or scaled from other doses, and the other elements and quantities are unchecked at this one. No measured shift was compared for Nb. No measured shift was compared for Zr.", "limits": "There is no silicon channel, gate metal or fixed charge, and the layer was put at the interface by hand. The potentials have no explicit long-range electrostatics. PET-MAD's energies favour large dipoles more than r²SCAN's do, so it probably exaggerates differences between layers. The slab's free faces can set its gap. The melt's height is fixed by an assumed volume for each oxide, which the added thickness mostly repeats.", "note": "This is one small glass. Its step scatters from glass to glass by 0.6 to 1.2 V, depending on the layer, so only the mean of many is a prediction. A state's shares are as the DFT code divides it among the atoms, and another division would give other shares.", "zero_of_the_shifts": "The blank only adds HfO₂ to HfO₂, which should shift nothing, yet its vacuum step lies 0.41 ± 0.05 V from that of the stack with no layer, for an unknown cause. So the zero of these shifts is unsure by about that much, and those from the blank were mostly more negative than the measured ones. This layer's mean shift is negative from the blank and positive from the stack with no layer, so the calculation doesn't show which way it moves a threshold.", "threshold_shift_of_all_cells_V": {"mean": -0.252, "standard_error": 0.07, "cells": 127, "mean_from_the_stack_with_no_layer": 0.148}, "r2SCAN": {"vacuum_step_hafnia_less_silica_eV": -0.635, "slab_gap_eV": 3.16, "highest_filled_state_shares": {"O": 0.95, "Si": 0.0, "Hf": 0.04, "Nb": 0.0, "Zr": 0.0}, "lowest_empty_state_shares": {"O": 0.32, "Si": 0.01, "Hf": 0.01, "Nb": 0.64, "Zr": 0.02}, "threshold_shift_V": -1.193, "largest_force_left_eV_per_angstrom": 0.117, "dopants": {"Nb": {"effective_coordination_number": 4.58, "oxygen_bond_angstrom": 1.915, "share_of_its_oxygens_on_Si": 0.36, "share_of_its_oxygens_on_Hf": 0.29}, "Zr": {"effective_coordination_number": 5.35, "oxygen_bond_angstrom": 2.081, "share_of_its_oxygens_on_Si": 0.37, "share_of_its_oxygens_on_Hf": 0.37}}, "Si_O_Si_bridges": 40, "oxygens_on_one_Si": 16, "O_O_bonds": 0}, "structure_from_the_learned_potentials": {"cell_angstrom": [10.5, 10.5, 31.0], "elements": "O Si O O O O Si O O O Si O O O Si O O Si O Si O Si O O O Si O Si Si O Si Si O O O O Si O O O O O Si O O O O O Si Si Si Si O O O O O O O O Si O O Si Si Si O O Si O Si O O Hf O Hf Hf Hf Hf O Hf O Hf Hf O O Hf O Hf O Hf O Hf O O Hf O O O Hf O Hf O O O O O O O O O O Hf O O O O O O O O O O O Hf Hf Hf O Hf O O Hf O O O O Hf O Hf O Hf O O O Nb O Nb O Zr O O O O Zr O O O O O O O O O Nb O O O O Nb O Zr O Nb O O O O Nb O Zr Zr O Zr", "tags": "010100001001101001000101011101000010001111011110110101011011111010010011112211221221121212112222111112212221122121222111122212211112121112222121111111111111111111111111111111111111111", "positions_angstrom": [[2.121, 7.28, 5.243], [6.19, 8.612, 10.002], [10.264, 1.556, 7.978], [5.083, 3.658, 13.866], [2.691, 8.242, 7.732], [8.355, 8.876, 6.797], [4.831, 10.38, 6.126], [0.05, 10.174, 6.017], [3.129, 3.101, 12.303], [6.27, 8.581, 8.365], [0.687, 0.964, 6.754], [10.399, 8.455, 11.002], [1.394, 4.003, 9.933], [10.127, 7.461, 5.614], [1.315, 7.978, 11.667], [0.096, 8.623, 8.03], [5.405, 4.219, 6.393], [5.81, 5.58, 10.165], [1.073, 3.748, 7.583], [0.381, 2.865, 8.737], [3.674, 9.359, 5.548], [8.668, 5.497, 11.092], [3.021, 3.514, 5.72], [8.953, 9.231, 12.938], [0.8, 4.905, 5.259], [4.21, 4.262, 12.611], [9.907, 10.453, 15.177], [2.402, 1.737, 12.84], [0.868, 6.426, 5.826], [4.989, 4.651, 11.224], [1.425, 3.586, 6.007], [3.498, 0.993, 8.349], [4.831, 1.484, 5.652], [4.603, 10.494, 7.719], [7.696, 8.988, 10.528], [6.742, 6.724, 6.635], [9.913, 8.779, 6.567], [4.023, 2.496, 7.951], [3.173, 0.723, 9.88], [2.611, 6.446, 15.752], [6.434, 9.784, 16.509], [2.546, 8.857, 11.05], [6.857, 8.356, 6.879], [1.274, 6.233, 11.838], [9.986, 7.922, 16.705], [7.352, 5.065, 10.268], [5.746, 7.149, 10.563], [1.055, 6.288, 7.445], [8.548, 7.053, 16.464], [5.651, 0.132, 15.385], [1.317, 7.613, 8.335], [8.835, 8.451, 11.555], [0.813, 2.128, 5.604], [9.881, 5.66, 10.026], [2.126, 0.716, 7.497], [0.958, 1.647, 12.046], [9.754, 2.804, 9.932], [6.137, 9.443, 5.883], [5.148, 1.651, 15.73], [1.651, 6.887, 9.716], [3.572, 10.123, 11.035], [1.317, 4.468, 14.069], [0.129, 3.808, 16.262], [5.452, 5.758, 7.006], [4.838, 3.189, 15.415], [3.242, 7.932, 6.214], [4.287, 6.706, 6.399], [5.07, 9.627, 10.631], [4.372, 2.923, 6.408], [5.309, 5.519, 8.612], [0.97, 5.499, 10.339], [8.449, 6.892, 11.865], [1.178, 5.886, 18.241], [7.722, 5.653, 20.315], [2.594, 3.357, 23.736], [4.344, 4.771, 24.222], [4.266, 5.774, 20.471], [9.566, 3.202, 21.534], [4.344, 10.018, 24.235], [6.098, 5.883, 23.942], [6.163, 8.293, 21.654], [9.593, 3.353, 23.74], [0.844, 4.769, 24.222], [2.572, 8.538, 21.569], [4.348, 4.505, 22.106], [2.594, 0.631, 23.939], [9.783, 8.589, 21.655], [4.343, 8.644, 25.707], [9.259, 3.278, 17.827], [7.84, 3.396, 25.695], [4.313, 0.55, 20.365], [6.075, 9.575, 20.139], [9.595, 2.102, 25.324], [2.593, 8.605, 23.752], [4.341, 3.399, 25.693], [0.845, 10.017, 24.235], [7.718, 4.706, 18.408], [7.99, 7.277, 21.521], [2.55, 4.624, 20.303], [0.913, 5.868, 20.356], [4.315, 9.777, 22.04], [7.846, 4.769, 24.225], [0.844, 6.203, 25.753], [7.842, 9.762, 22.058], [4.345, 0.96, 25.752], [6.091, 3.359, 23.738], [6.092, 8.606, 23.752], [0.775, 4.47, 22.083], [7.776, 4.534, 21.996], [0.845, 0.959, 25.754], [0.847, 3.398, 25.693], [0.661, 2.549, 18.206], [2.594, 7.35, 25.331], [4.307, 1.983, 21.918], [7.85, 6.203, 25.756], [9.594, 0.626, 23.944], [6.096, 0.631, 23.942], [0.906, 7.221, 21.847], [10.089, 7.636, 19.756], [5.936, 4.007, 16.296], [0.718, 2.031, 21.296], [9.596, 5.881, 23.938], [9.592, 8.602, 23.751], [4.344, 6.204, 25.751], [6.039, 3.054, 21.643], [7.843, 10.016, 24.238], [6.095, 2.107, 25.323], [6.705, 0.364, 14.203], [2.543, 3.1, 21.598], [8.417, 2.207, 16.413], [9.634, 4.788, 20.113], [2.595, 2.108, 25.321], [0.929, 9.705, 22.197], [2.593, 5.883, 23.937], [8.021, 7.538, 17.961], [6.111, 6.736, 16.836], [7.813, 0.58, 20.39], [7.845, 0.958, 25.757], [9.596, 7.349, 25.331], [0.844, 8.644, 25.707], [6.096, 7.352, 25.333], [4.378, 7.264, 21.826], [7.84, 8.643, 25.709], [5.927, 4.488, 20.125], [9.599, 8.967, 18.425], [8.494, 1.312, 12.195], [2.629, 6.833, 17.679], [10.477, 6.509, 14.384], [9.793, 4.632, 14.653], [3.403, 3.574, 16.058], [2.342, 0.885, 17.267], [4.145, 5.494, 18.29], [6.068, 6.944, 19.797], [9.922, 8.569, 14.542], [9.786, 10.135, 20.301], [8.134, 7.796, 15.099], [4.254, 8.131, 17.855], [4.643, 0.055, 18.317], [8.986, 2.188, 19.597], [8.679, 5.464, 16.171], [3.359, 0.47, 12.4], [6.084, 1.658, 20.122], [1.396, 8.187, 13.306], [1.942, 6.184, 14.023], [2.095, 1.716, 14.419], [7.983, 9.964, 18.58], [9.643, 2.711, 13.924], [9.133, 4.426, 12.239], [5.959, 5.203, 17.696], [1.941, 8.553, 17.28], [6.219, 8.7, 18.158], [7.9, 2.008, 21.91], [3.394, 9.84, 17.126], [2.514, 9.917, 20.038], [3.57, 5.666, 13.143], [0.167, 10.337, 17.962], [2.854, 1.927, 19.896], [9.75, 2.479, 11.884], [4.165, 9.862, 15.389], [1.03, 0.983, 19.478], [8.511, 1.16, 14.658], [2.666, 7.139, 19.9], [1.748, 2.531, 16.232]]}, "structure_after_r2SCAN": {"cell_angstrom": [10.5, 10.5, 31.0], "elements": "O Si O O O O Si O O O Si O O O Si O O Si O Si O Si O O O Si O Si Si O Si Si O O O O Si O O O O O Si O O O O O Si Si Si Si O O O O O O O O Si O O Si Si Si O O Si O Si O O Hf O Hf Hf Hf Hf O Hf O Hf Hf O O Hf O Hf O Hf O Hf O O Hf O O O Hf O Hf O O O O O O O O O O Hf O O O O O O O O O O O Hf Hf Hf O Hf O O Hf O O O O Hf O Hf O Hf O O O Nb O Nb O Zr O O O O Zr O O O O O O O O O Nb O O O O Nb O Zr O Nb O O O O Nb O Zr Zr O Zr", "tags": "010100001001101001000101011101000010001111011110110101011011111010010011112211221221121212112222111112212221122121222111122212211112121112222121111111111111111111111111111111111111111", "positions_angstrom": [[2.121, 7.28, 5.243], [6.218, 8.565, 10.003], [10.264, 1.556, 7.978], [5.082, 3.484, 13.712], [2.691, 8.242, 7.732], [8.355, 8.876, 6.797], [4.831, 10.38, 6.126], [0.05, 10.174, 6.017], [3.079, 2.947, 12.182], [6.27, 8.581, 8.365], [0.687, 0.964, 6.754], [10.456, 8.36, 10.913], [1.431, 3.925, 9.89], [10.127, 7.461, 5.614], [1.37, 7.849, 11.558], [0.096, 8.623, 8.03], [5.405, 4.219, 6.393], [5.813, 5.541, 10.158], [1.073, 3.748, 7.583], [0.381, 2.865, 8.737], [3.674, 9.359, 5.548], [8.69, 5.436, 11.063], [3.021, 3.514, 5.72], [9.087, 9.227, 12.842], [0.8, 4.905, 5.259], [4.176, 4.094, 12.491], [9.942, 10.3, 15.21], [2.305, 1.604, 12.717], [0.868, 6.426, 5.826], [4.97, 4.555, 11.139], [1.425, 3.586, 6.007], [3.498, 0.993, 8.349], [4.831, 1.484, 5.652], [4.603, 10.494, 7.719], [7.74, 8.903, 10.481], [6.742, 6.724, 6.635], [9.913, 8.779, 6.567], [4.023, 2.496, 7.951], [3.194, 0.661, 9.869], [2.612, 6.238, 15.615], [6.508, 9.727, 16.3], [2.607, 8.748, 10.975], [6.857, 8.356, 6.879], [1.287, 6.101, 11.771], [10.066, 7.673, 16.514], [7.355, 5.039, 10.25], [5.755, 7.108, 10.57], [1.055, 6.288, 7.445], [8.569, 6.943, 16.178], [5.611, -0.022, 15.173], [1.317, 7.613, 8.335], [8.902, 8.399, 11.494], [0.813, 2.128, 5.604], [9.894, 5.6, 9.98], [2.126, 0.716, 7.497], [0.871, 1.496, 11.92], [9.719, 2.899, 9.868], [6.137, 9.443, 5.883], [5.06, 1.475, 15.533], [1.656, 6.841, 9.7], [3.597, 10.04, 11.0], [1.212, 4.247, 13.92], [-0.04, 3.499, 16.052], [5.452, 5.758, 7.006], [4.804, 3.03, 15.258], [3.242, 7.932, 6.214], [4.287, 6.706, 6.399], [5.116, 9.59, 10.638], [4.372, 2.923, 6.408], [5.309, 5.519, 8.612], [0.975, 5.41, 10.277], [8.52, 6.842, 11.834], [1.252, 5.624, 18.048], [7.839, 5.435, 20.125], [2.684, 3.097, 23.528], [4.435, 4.511, 24.013], [4.373, 5.527, 20.256], [9.656, 2.924, 21.368], [4.434, 9.758, 24.027], [6.189, 5.623, 23.733], [6.231, 8.056, 21.444], [9.683, 3.093, 23.532], [0.934, 4.509, 24.013], [2.649, 8.3, 21.362], [4.453, 4.256, 21.887], [2.684, 0.371, 23.731], [9.852, 8.303, 21.46], [4.433, 8.384, 25.499], [9.335, 3.088, 17.812], [7.93, 3.136, 25.486], [4.4, 0.329, 20.164], [6.13, 9.345, 19.924], [9.685, 1.842, 25.115], [2.684, 8.345, 23.543], [4.431, 3.139, 25.484], [0.936, 9.757, 24.027], [7.844, 4.601, 18.173], [8.041, 7.017, 21.381], [2.653, 4.383, 20.098], [0.997, 5.588, 20.146], [4.398, 9.529, 21.829], [7.936, 4.509, 24.017], [0.934, 5.943, 25.544], [7.904, 9.503, 21.857], [4.435, 0.7, 25.544], [6.182, 3.099, 23.529], [6.182, 8.346, 23.544], [0.857, 4.228, 21.866], [7.894, 4.284, 21.788], [0.935, 0.699, 25.545], [0.937, 3.138, 25.484], [0.748, 2.38, 18.083], [2.685, 7.09, 25.123], [4.403, 1.743, 21.713], [7.94, 5.943, 25.547], [9.684, 0.366, 23.736], [6.187, 0.371, 23.733], [0.977, 6.968, 21.61], [10.027, 7.301, 19.551], [5.917, 3.811, 16.153], [0.82, 1.769, 21.137], [9.686, 5.621, 23.729], [9.683, 8.342, 23.542], [4.434, 5.944, 25.543], [6.139, 2.818, 21.44], [7.933, 9.756, 24.029], [6.185, 1.847, 25.114], [6.691, 0.253, 14.016], [2.643, 2.854, 21.394], [8.314, 1.941, 16.594], [9.726, 4.461, 19.866], [2.685, 1.848, 25.113], [1.008, 9.441, 21.98], [2.683, 5.623, 23.728], [8.041, 7.428, 17.671], [6.125, 6.596, 16.574], [7.89, 0.322, 20.224], [7.935, 0.698, 25.549], [9.686, 7.089, 25.123], [0.935, 8.384, 25.499], [6.186, 7.092, 25.124], [4.47, 7.013, 21.604], [7.93, 8.383, 25.5], [6.061, 4.26, 19.921], [9.644, 8.724, 18.241], [8.435, 1.08, 11.501], [2.695, 6.62, 17.521], [10.441, 6.33, 14.22], [9.687, 4.431, 14.423], [3.358, 3.431, 15.86], [2.36, 0.699, 17.075], [4.24, 5.315, 18.091], [6.183, 6.709, 19.56], [10.061, 8.494, 14.414], [9.851, 9.832, 20.115], [8.207, 7.822, 14.89], [4.307, 7.959, 17.68], [4.689, -0.114, 18.107], [9.118, 1.891, 19.488], [8.549, 5.368, 15.803], [3.314, 0.348, 12.369], [6.185, 1.422, 19.933], [1.445, 8.033, 13.21], [1.876, 5.967, 13.91], [1.973, 1.557, 14.29], [8.053, 9.77, 18.39], [9.217, 2.42, 13.772], [9.099, 4.323, 12.189], [6.062, 5.085, 17.478], [1.979, 8.338, 17.135], [6.256, 8.567, 17.923], [7.979, 1.749, 21.744], [3.399, 9.65, 16.966], [2.59, 9.678, 19.822], [3.508, 5.462, 13.051], [0.226, 10.098, 17.809], [2.931, 1.692, 19.701], [9.613, 2.278, 11.74], [4.177, 9.639, 15.222], [1.105, 0.744, 19.308], [8.4, 0.925, 14.898], [2.736, 6.899, 19.701], [1.712, 2.373, 16.099]]}, "run_times": ["melt and quench of 2 cells with the learned potential PET-MAD, 64 runs (183 atoms): 2,606 to 5,944 s each on 4 vCPUs (AMD EPYC, Intel Xeon).", "r²SCAN relaxation, 127 runs (183 atoms): 111 to 763 s each on 16 vCPUs (AMD EPYC, Intel Xeon).", "HSE06 single point, 4 runs (183 atoms): 611 to 882 s each on 16 vCPUs (AMD EPYC, Intel Xeon)."]}